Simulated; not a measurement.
{"formula": "V2O5", "space_group": "Cc", "property": "quasiparticle band gap", "method": {"name": "G₀W₀ from r²SCAN with the DFT code's correction for the incomplete basis, without phonons or spin–orbit coupling", "program": "The DFT code, with the basis correction from", "known_error": "In our tests on 28 compounds of Ti, V or Cr, G₀W₀ from r²SCAN with the basis correction and the self-energy's diagonal alone missed 9 measured band gaps by 0.3 eV on average (by 6% in the median) and by 0.9 at worst, and was too wide in 7 and too narrow in 2. It lay from 0.27 eV below to 2.61 eV above the 19 measured optical gaps, which excitons can lower, and differed from them by 32% in the median. Spin–orbit coupling was included in 24 of those tests."}, "notes": ["Coordinates of k are in the reciprocal axes of the conventional cell."], "caution": "The crystal's structure or ground state is in some doubt; see the notes after the results.", "structure": {"cell": {"a": 7.603, "b": 7.31, "c": 7.568, "beta": 116.41}, "sites": [["V", "4a", 0, 0.1266, 0], ["V", "4a", 0.2024, 0.2708, 0.7061], ["O", "4a", 0.1191, 0.2632, 0.9038], ["O", "4a", 0.1623, -0.0197, 0.1732], ["O", "4a", 0.3306, 0.5039, 0.3222], ["O", "4a", 0.3906, 0.245, 0.6119], ["O", "4a", 0.5167, 0.1575, 0.0203]], "relaxed_in": "r²SCAN", "starting_structure": "a calculated one from the Open Quantum Materials Database"}, "values": {"band_gap_eV": 2.79, "gap_type": "indirect", "valence_top_at": "zone-boundary point k = (0.5, 0.5, −0.5)", "conduction_bottom_at": "Γ", "least_direct_gap_eV": 3.0, "least_direct_gap_at": "Γ", "numerical_error_eV": 0.25, "quasiparticle_weight_at_valence_top": 0.7, "quasiparticle_weight_at_conduction_bottom": 0.71, "gap_between_the_same_states_in_r²SCAN_eV": 1.9, "gap_between_the_same_states_with_bare_exchange_eV": null}, "measured": ["Measured on V2O5 (Pmmn): band gap 2.23 eV.", "Measured on V2O5 (Pmmn): band gap 2.17 eV.", "Measured on V2O5 (orthorhombic, Pmmn): optical gap 2.2 eV (single crystal, optical absorption edge).", "Measured on V2O5 (Pmmn): smallest direct gap 2.3 eV (powder, diffuse reflectance)."], "ground_state": {"method": "r²SCAN", "program": "dft", "energy_above_hull_meV_per_atom": 15, "band_gap_eV": 1.9, "magnetic_order": "none"}, "notes_on_the_results": {"notes": ["On 30 k-points, with the screening and the empty bands cut off at 100 eV, G₀W₀'s gap is an unconverged 3.07 eV between the final edge states. Extrapolating the mesh, from 16 and 30 points, changes that by 0.00 eV. The DFT code's own correction for the incomplete basis, taken from two further runs on that finer mesh, one without it and one with it and with the program's own choice of bands and screening cutoff, changes it by −0.28 eV. An edge lies between the mesh's points, where the correction is interpolated. The numerical error is about ±0.25 eV, mostly from the basis. The basis's share of that error isn't measured for this crystal, but is taken as 40% of the correction, and at least 0.25 eV.", "An edge lies at a k-point that only the coarser mesh has, so the gap with bare exchange isn't given.", "The compact d levels of V converge very slowly with the basis in GW, so where they form a band edge, the gap rests on the DFT code's correction for that basis, and may be off by a few tenths of an eV. Its accuracy isn't established for V, where the error may be larger.", "As is usual, this G₀W₀ takes only the self-energy's diagonal, and linearises the quasiparticle equation. The weights Z are from the runs without the basis correction.", "The DFT code gives the quasiparticle levels and their correction for the basis, and our own scripts extrapolate them in k-points and interpolate them onto a denser mesh of k-points.", "The remaining notes are on the crystal's structure and ground state.", "The crystal lies 15 meV per atom above another structure of this formula, one from our own calculations in space group P4/n."]}, "run_times": {"this_property": ["G₀W₀@r²SCAN quasiparticle energies with their ground state, 2 runs (14 atoms, 484 bands, 100 eV screening cutoff): 34 s (16 k-points) and 69 s (30 k-points) on 4 vCPUs (AMD EPYC).", "r²SCAN single point with band energies (14 atoms, 63 k-points, bands at 13 k-points): 11 s on 4 vCPUs (AMD EPYC).", "G₀W₀@r²SCAN quasiparticle energies without the basis correction, with their ground state (14 atoms, 30 k-points, 484 bands, 100 eV screening cutoff): 3.4 min on 4 vCPUs (Intel Xeon).", "G₀W₀@r²SCAN quasiparticle energies with the basis correction, with their ground state (14 atoms, 30 k-points, 313 bands, 101 eV screening cutoff): 3.7 min on 4 vCPUs (Intel Xeon).", "Together these used 36 vCPU-minutes."]}}